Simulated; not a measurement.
{"material": "amorphous SiO₂/largely crystalline HfO₂ with an oxide layer of 50% Li and 50% Lu", "family": "dipole layers between amorphous silica and largely crystalline hafnia", "design": {"dopant": "Li", "codopant": "Lu", "share": 50}, "added_cations_1e14_per_cm2": {"Li": 3.63, "Lu": 3.63}, "method": "Learned potentials made this structure. NEP89 quenched the two films, and PET-MAD relaxed them, and then, with every mass set to 25 u, melted the middle of the stack at 5000 K, held it at 3200 K for 4.5 ps, cooled it to 1400 K in 9 ps and then to 100 K, and relaxed it. r²SCAN at 500 eV (PAW, Γ point, dipole correction) then relaxed it for up to 12 steps, towards 0.12 eV/Å. Atoms tagged 0 stayed where the potentials put them, and those tagged 2 moved as one body. The undoped stacks' and crystalline oxides' values were calculated beforehand in the DFT code, with the same PAW files. A threshold shift is the vacuum step of a blank, which is the same stack with a layer of HfO₂, less this stack's.", "check_against_measurements": "This method missed its check: for six elements, differences between mean shifts were 0.32 V off, where 0.25 was allowed and predicting no change gives 0.44. That supports a large change's direction, and not its size. The other quantities are unchecked. No measured shift was compared for Li. No measured shift was compared for Lu.", "limits": "There is no silicon channel, gate metal or fixed charge, and the layer was put at the interface by hand. The potentials have no explicit long-range electrostatics. PET-MAD's energies favour large dipoles more than r²SCAN's do, so it probably exaggerates differences between layers. The slab's free faces can set its gap. The melt's height is fixed by an assumed volume for each oxide, which the added thickness mostly repeats.", "note": "This is one small glass. Its step scatters from glass to glass by 0.6 to 1.2 V, depending on the layer, so only the mean of many is a prediction. A state's shares are as the DFT code divides it among the atoms, and another division would give other shares.", "zero_of_the_shifts": "The blank only adds HfO₂ to HfO₂, which should shift nothing, yet its vacuum step lies 0.26 ± 0.05 V from that of the stack with no layer, for an unknown cause. So the zero of these shifts is unsure by about that much, and those from the blank were mostly more negative than the measured ones.", "threshold_shift_of_all_cells_V": {"mean": -0.632, "standard_error": 0.084, "cells": 128, "mean_from_the_stack_with_no_layer": -0.367}, "r2SCAN": {"vacuum_step_hafnia_less_silica_eV": 0.487, "slab_gap_eV": 3.686, "highest_filled_state_shares": {"O": 0.95, "Si": 0.0, "Hf": 0.04, "Lu": 0.0, "Li": 0.0}, "lowest_empty_state_shares": {"O": 0.66, "Si": 0.27, "Hf": 0.01, "Lu": 0.05, "Li": 0.01}, "threshold_shift_V": -2.037, "largest_force_left_eV_per_angstrom": 0.076, "dopants": {"Li": {"effective_coordination_number": 3.45, "oxygen_bond_angstrom": 2.042, "share_of_its_oxygens_on_Si": 0.5, "share_of_its_oxygens_on_Hf": 0.64}, "Lu": {"effective_coordination_number": 5.31, "oxygen_bond_angstrom": 2.225, "share_of_its_oxygens_on_Si": 0.26, "share_of_its_oxygens_on_Hf": 0.78}}, "Si_O_Si_bridges": 42, "oxygens_on_one_Si": 12, "O_O_bonds": 0}, "structure_from_the_learned_potentials": {"cell_angstrom": [10.5, 10.5, 28.0], "elements": "O O Si O O O O O O O Si O O O Si Si O O Si Si O O Si Si O O Si O Si Si O Si Si Si Si Si O Si Si O Si O Si O O O O O Si O O O O O O Si O O O O O O O Si O O Si O O O O O Hf O O Hf O O O O O Hf Hf Hf O Hf O O O O Hf O O O Hf O O Hf Hf O O O O O O O Hf O O O Hf Hf Hf O O O O O O O O Hf O O O Hf Hf Hf O Hf O Hf O O Hf O O O O Hf Hf Hf O O O O O Lu Li O O Lu O Lu Lu Li Li O Li O", "tags": "0101110100101101000010010111110001110000000001010000111101111101111110002112122122111122222122111122112112122111211221212211211212222112112212211111111111111111", "positions_angstrom": [[8.918, 8.432, 8.342], [3.125, 1.354, 11.765], [9.775, 1.052, 7.108], [8.102, 7.618, 10.616], [10.142, 0.072, 14.33], [7.528, 10.116, 10.417], [4.837, 8.443, 7.94], [1.187, 9.014, 12.577], [6.283, 1.078, 8.556], [0.777, 1.049, 6.521], [7.732, 8.915, 11.486], [5.702, 6.305, 5.512], [0.049, 8.653, 10.397], [4.652, 6.528, 9.87], [7.134, 6.383, 6.384], [0.039, 9.677, 11.673], [3.78, 4.45, 5.257], [2.109, 9.531, 5.396], [1.842, 8.138, 6.237], [5.511, 2.351, 7.91], [9.069, 9.341, 12.334], [2.535, 3.349, 7.21], [4.111, 5.93, 5.907], [8.628, 3.536, 10.447], [6.579, 3.515, 7.687], [8.455, 1.007, 15.832], [0.295, 1.656, 9.937], [2.498, 6.367, 11.408], [8.533, 10.299, 14.663], [9.43, 7.62, 9.665], [4.159, 5.885, 7.531], [8.142, 3.76, 7.409], [2.794, 3.078, 8.779], [7.847, 4.565, 13.308], [3.525, 5.533, 10.547], [4.706, 5.201, 13.133], [8.94, 2.442, 6.809], [2.239, 0.499, 6.094], [9.228, 8.556, 6.751], [8.087, 7.658, 5.982], [5.133, 6.892, 8.374], [8.111, 5.044, 6.384], [3.501, 2.99, 5.946], [4.367, 2.756, 8.979], [4.866, 2.257, 6.436], [0.356, 0.651, 11.191], [2.849, 6.98, 5.588], [4.639, 6.83, 13.195], [3.508, 9.333, 8.269], [3.264, 0.193, 7.375], [6.653, 6.576, 7.926], [2.259, 8.384, 7.806], [10.199, 6.271, 9.986], [5.304, 8.95, 14.678], [8.136, 3.173, 14.076], [3.955, 0.073, 11.246], [0.204, 7.961, 6.294], [2.711, 4.465, 9.626], [7.521, 2.317, 10.519], [6.537, 8.469, 12.41], [4.128, 9.394, 12.358], [8.278, 4.501, 11.703], [8.663, 4.085, 8.92], [6.739, 0.964, 10.12], [3.524, 9.846, 9.825], [10.132, 2.958, 10.62], [5.131, 8.384, 13.181], [1.763, 2.002, 9.353], [6.216, 4.721, 13.466], [9.102, 10.183, 6.499], [2.8, 1.732, 5.163], [9.939, 0.973, 8.728], [10.398, 7.88, 22.41], [9.912, 5.8, 16.841], [7.367, 0.409, 13.722], [6.897, 2.632, 22.412], [2.084, 2.724, 18.48], [1.65, 3.925, 22.784], [3.398, 1.157, 21.023], [4.627, 2.728, 18.262], [10.396, 9.132, 20.826], [3.398, 2.631, 22.41], [1.227, 9.074, 14.713], [10.411, 9.493, 18.296], [8.628, 5.368, 19.167], [9.344, 7.092, 15.39], [8.648, 1.486, 22.837], [3.398, 6.408, 21.025], [6.899, 6.407, 21.024], [8.646, 9.175, 22.784], [8.648, 5.295, 21.312], [1.303, 7.918, 18.496], [10.399, 6.409, 21.021], [1.647, 1.484, 22.835], [8.304, 4.247, 17.429], [4.438, 4.611, 11.585], [2.352, 0.381, 14.675], [10.425, 6.45, 18.68], [3.398, 7.881, 22.412], [5.147, 1.485, 22.836], [9.93, 3.184, 16.966], [8.971, 7.916, 18.528], [10.397, 1.158, 21.024], [3.408, 10.205, 17.365], [3.424, 5.552, 17.042], [5.148, 6.735, 22.836], [3.348, 4.362, 18.641], [6.897, 9.13, 20.828], [10.397, 3.882, 20.83], [8.083, 2.687, 18.701], [6.727, 1.912, 14.955], [6.375, 1.706, 18.204], [6.899, 7.88, 22.411], [1.594, 5.302, 19.209], [5.22, 5.518, 19.168], [5.144, 3.926, 22.785], [8.644, 3.927, 22.786], [4.744, 1.62, 14.513], [6.898, 1.158, 21.025], [8.17, 8.793, 15.175], [8.65, 6.734, 22.837], [5.148, 0.044, 21.312], [0.038, 8.638, 16.282], [9.034, 0.215, 19.117], [3.397, 3.881, 20.826], [3.262, 1.082, 18.768], [6.775, 6.881, 18.71], [1.646, 0.045, 21.309], [5.182, 0.443, 19.248], [5.147, 5.295, 21.312], [5.147, 9.175, 22.785], [8.646, 0.046, 21.311], [6.897, 3.88, 20.828], [5.508, 8.04, 17.809], [4.122, 10.351, 15.53], [1.646, 9.176, 22.782], [5.97, 0.588, 16.528], [7.145, 5.949, 16.995], [3.398, 9.13, 20.827], [10.398, 2.631, 22.412], [10.466, 1.818, 15.617], [1.647, 5.295, 21.312], [1.646, 6.735, 22.837], [1.48, 0.187, 19.278], [3.661, 4.414, 14.051], [0.37, 7.195, 14.113], [1.31, 3.013, 14.812], [3.332, 7.778, 17.571], [4.548, 2.692, 11.024], [0.41, 0.696, 17.134], [6.695, 3.242, 16.571], [10.32, 2.052, 18.876], [2.896, 8.442, 15.585], [2.901, 2.295, 13.691], [0.644, 6.889, 11.872], [6.509, 8.875, 16.264], [5.461, 5.035, 16.537], [8.539, 5.829, 14.022], [2.357, 4.716, 15.434], [5.384, 0.894, 11.0]]}, "structure_after_r2SCAN": {"cell_angstrom": [10.5, 10.5, 28.0], "elements": "O O Si O O O O O O O Si O O O Si Si O O Si Si O O Si Si O O Si O Si Si O Si Si Si Si Si O Si Si O Si O Si O O O O O Si O O O O O O Si O O O O O O O Si O O Si O O O O O Hf O O Hf O O O O O Hf Hf Hf O Hf O O O O Hf O O O Hf O O Hf Hf O O O O O O O Hf O O O Hf Hf Hf O O O O O O O O Hf O O O Hf Hf Hf O Hf O Hf O O Hf O O O O Hf Hf Hf O O O O O Lu Li O O Lu O Lu Lu Li Li O Li O", "tags": "0101110100101101000010010111110001110000000001010000111101111101111110002112122122111122222122111122112112122111211221212211211212222112112212211111111111111111", "positions_angstrom": [[8.918, 8.432, 8.342], [3.152, 1.268, 11.674], [9.775, 1.052, 7.108], [8.185, 7.548, 10.591], [10.068, 0.142, 14.172], [7.569, 10.043, 10.297], [4.837, 8.443, 7.94], [1.23, 9.011, 12.491], [6.283, 1.078, 8.556], [0.777, 1.049, 6.521], [7.78, 8.873, 11.405], [5.702, 6.305, 5.512], [0.083, 8.688, 10.315], [4.654, 6.516, 9.868], [7.134, 6.383, 6.384], [0.063, 9.675, 11.619], [3.78, 4.45, 5.257], [2.109, 9.531, 5.396], [1.842, 8.138, 6.237], [5.511, 2.351, 7.91], [9.092, 9.336, 12.247], [2.535, 3.349, 7.21], [4.111, 5.93, 5.907], [8.643, 3.496, 10.433], [6.579, 3.515, 7.687], [8.334, 1.048, 15.714], [0.315, 1.647, 9.922], [2.573, 6.271, 11.511], [8.462, 10.377, 14.521], [9.501, 7.608, 9.63], [4.159, 5.885, 7.531], [8.142, 3.76, 7.409], [2.794, 3.078, 8.779], [7.947, 4.467, 13.306], [3.575, 5.484, 10.573], [4.836, 5.015, 13.096], [8.94, 2.442, 6.809], [2.239, 0.499, 6.094], [9.228, 8.556, 6.751], [8.087, 7.658, 5.982], [5.133, 6.892, 8.374], [8.111, 5.044, 6.384], [3.501, 2.99, 5.946], [4.367, 2.756, 8.979], [4.866, 2.257, 6.436], [0.379, 0.661, 11.178], [2.849, 6.98, 5.588], [4.931, 6.645, 13.148], [3.508, 9.333, 8.269], [3.264, 0.193, 7.375], [6.653, 6.576, 7.926], [2.259, 8.384, 7.806], [10.317, 6.281, 9.907], [5.299, 8.865, 14.6], [8.458, 3.153, 14.106], [3.992, -0.027, 11.238], [0.204, 7.961, 6.294], [2.715, 4.463, 9.63], [7.561, 2.256, 10.505], [6.572, 8.462, 12.314], [4.147, 9.241, 12.297], [8.316, 4.452, 11.69], [8.663, 4.085, 8.92], [6.772, 0.902, 10.103], [3.521, 9.789, 9.817], [10.16, 2.96, 10.58], [5.202, 8.263, 13.12], [1.775, 1.988, 9.329], [6.28, 4.268, 13.441], [9.102, 10.183, 6.499], [2.8, 1.732, 5.163], [9.939, 0.973, 8.728], [10.418, 7.907, 22.156], [9.967, 5.868, 16.659], [7.343, 0.523, 13.534], [6.917, 2.659, 22.158], [2.109, 2.772, 18.223], [1.67, 3.952, 22.53], [3.417, 1.184, 20.769], [4.646, 2.766, 18.042], [10.416, 9.159, 20.572], [3.417, 2.658, 22.156], [1.154, 9.131, 14.624], [10.398, 9.592, 18.065], [8.647, 5.427, 18.942], [9.192, 7.151, 15.322], [8.668, 1.514, 22.583], [3.417, 6.435, 20.771], [6.918, 6.434, 20.77], [8.666, 9.202, 22.53], [8.668, 5.322, 21.058], [1.294, 8.0, 18.262], [10.418, 6.436, 20.767], [1.666, 1.512, 22.581], [8.323, 4.33, 17.226], [4.546, 4.518, 11.516], [2.338, 0.377, 14.492], [10.469, 6.516, 18.486], [3.418, 7.908, 22.158], [5.167, 1.512, 22.582], [9.973, 3.317, 16.799], [8.923, 7.959, 18.324], [10.417, 1.185, 20.77], [3.413, 10.238, 17.149], [3.439, 5.613, 16.825], [5.168, 6.762, 22.582], [3.383, 4.402, 18.408], [6.916, 9.158, 20.574], [10.416, 3.909, 20.576], [8.114, 2.752, 18.469], [6.654, 2.005, 14.786], [6.412, 1.764, 18.001], [6.919, 7.907, 22.157], [1.619, 5.362, 18.959], [5.262, 5.54, 18.89], [5.163, 3.953, 22.531], [8.664, 3.954, 22.532], [4.713, 1.6, 14.285], [6.918, 1.185, 20.77], [8.078, 8.878, 15.022], [8.67, 6.762, 22.583], [5.167, 0.072, 21.057], [-0.075, 8.7, 16.133], [9.014, 0.27, 18.891], [3.417, 3.908, 20.572], [3.291, 1.139, 18.533], [6.896, 7.029, 18.528], [1.666, 0.072, 21.055], [5.208, 0.486, 19.0], [5.167, 5.322, 21.058], [5.166, 9.202, 22.531], [8.666, 0.073, 21.057], [6.917, 3.907, 20.574], [5.541, 8.1, 17.651], [4.114, 10.346, 15.322], [1.665, 9.203, 22.528], [5.913, 0.671, 16.299], [7.274, 6.126, 16.748], [3.417, 9.157, 20.573], [10.417, 2.658, 22.158], [10.281, 1.994, 15.362], [1.666, 5.322, 21.058], [1.666, 6.762, 22.582], [1.482, 0.256, 19.012], [3.694, 4.338, 13.964], [0.22, 7.255, 14.0], [1.191, 3.082, 14.52], [3.348, 7.81, 17.415], [4.597, 2.575, 11.026], [0.314, 0.797, 16.853], [6.689, 3.34, 16.381], [10.365, 2.126, 18.64], [2.822, 8.442, 15.427], [2.83, 2.267, 13.556], [0.695, 6.895, 11.862], [6.488, 8.995, 16.158], [5.495, 5.215, 16.571], [8.391, 5.852, 13.956], [2.355, 4.768, 15.28], [5.43, 0.778, 10.992]]}, "run_times": ["melt and quench of 2 cells with the learned potential PET-MAD, 64 runs (160 atoms): 1,886 to 5,383 s each on 4 vCPUs (AMD EPYC, Intel Xeon).", "r²SCAN relaxation, 128 runs (160 atoms): 102 to 1,441 s each on 16 vCPUs (AMD EPYC, Intel Xeon).", "HSE06 single point, 4 runs (160 atoms): 375 to 519 s each on 16 vCPUs (AMD EPYC)."]}